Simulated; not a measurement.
{"conductor": "PtAl (B20)", "space_group": "P2_13 (198)", "shape": "a free-standing wire along [100]", "atoms_in_the_bare_cut's_repeat": "Al10Pt10", "nominal_diameter_nm_at_r²SCAN's_lattice": 0.87, "series": ["The wires of PtAl (B20) along [100]", "Conductors' bare wires of about 0.8 nm in diameter"], "about": "The ballistic conductance counts the channels that are open along the current, with the atoms at rest. It's the most that this perfect periodic structure could pass, with ideal contacts, and isn't a resistivity: a real line conducts far less once it's longer than a mean free path, and roughness can scatter its surface's states most.", "method": "Plane-wave PAW DFT in VASP, in r²SCAN, PBEsol, RPBE and PBEsol+SOC, at 450 eV, with the datasets Al and Pt, about 11 Å of vacuum and no dipole correction. The structure is r²SCAN's, and in PBEsol and RPBE it's scaled evenly to that method's own bulk volume, without being relaxed again. PBEsol+SOC adds spin–orbit coupling to PBEsol's converged potential, without further self-consistency. The self-consistent run, which gives the work function, has a Gaussian smearing of 0.06 eV, and k-points that span 60 Å or more. In its fixed potential we took the bands and their slopes at 51 k-points in r²SCAN, on a mesh that is 3 times as fine near the Fermi level. Our own script then continued each level linearly across its cell of that mesh, found the chemical potential at 300 K, and averaged the number of open channels over the electrons' energies. The bulk's values are calculated likewise, along the same direction. The nominal diameter and cross-section are those of a cylinder that holds the conductor's atoms at the bulk's mean volume for an atom. The excess energy is at 0 K, over as much of the bulk crystal as its atoms make. 1 fΩ m² is 10⁻¹⁵ Ω m², and one quantum is 77.5 µS.", "structure_found_by": "Of the round cuts of about this diameter through the crystal, we took the one that breaks the fewest bonds for its girth and keeps near the formula, by a count of bonds and not by DFT. It keeps r²SCAN's bulk lattice along its axis, in the shortest repeat. PBEsol relaxed all its atoms, both as cut and from a shaken start with no symmetry. The shaken one ended no lower, to within 7 meV, so r²SCAN then relaxed the other. Longer repeats and other packings weren't searched, so it needn't be the lowest form, and a real wire might reconstruct or break up. r²SCAN's relaxation has 0.1 eV of smearing, and k-points that span 40 Å or more. With those it also tried a start with parallel moments and one with mixed signs. No moment of 0.1 μB stayed that lowers the cell by 3 meV, so the final runs start with no spin. r²SCAN was also searched again with its final run's settings, from parallel and mixed moments, and the lowest settled state is taken if it's over 3 meV lower, in that method alone and with no further relaxation.", "tests": "Our sums gave free electrons' exact conductance within 1% in one, two and three dimensions, but they can miscount at a node or a small gap, usually upwards, unless the mesh there is very fine. Several metals' bulk conductances are within about 1% of those that a second code, our DFT code, gave by another method, and CoSi's and CuAl2's within 3%. A finer mesh moved most tested bulks' by at most about 1%. In six wires, of Cu, Ru, Mo, NiAl, CoSi and NbAs, a cutoff of 600 eV, 5 Å more vacuum or denser k-points in the self-consistent run moved r²SCAN's conductance by at most 1.3%, its excess energy by 0.2% and its work function by 0.09 eV (2%). Two other settings matter more. ", "lab_check": "The conductance hasn't been checked against measurements. The work functions missed our check, on 24 clean faces of ten elements, in films of 1.5 nm or more, against Derry, Kern and Worth's recommended values (as arXiv:1902.07811 quotes them). On average r²SCAN's were 0.28 eV (5.9%) off, PBEsol's 0.20 eV (4.2%) and RPBE's 0.41 eV (8.7%), mostly too low, where our mark was 5%. Their changes between faces were 38 to 43% off, against a mark of 35%, though about 89% had the right sign.", "doubts": ["Some of these results are doubtful; see the notes after them."], "results": {"r²SCAN": {"ballistic_conductance_along": {"[100]": {"in_quanta_of_2e2_over_h": 2.27, "per_area_of_the_cross_section_per_fOhm_m2": 0.296, "the_bulk's_per_fOhm_m2": 0.202, "over_the_bulk's": 1.46, "quanta_with_the_chemical_potential_shifted_by_eV": {"-0.2": 3.18, "-0.1": 3.23, "+0.1": 2.97, "+0.2": 2.53}, "conductivity_over_the_bulk's_if_all_states_had_one_lifetime": 0.821}}, "density_of_states_at_the_chemical_potential_per_eV_and_atom_of_the_conductor": 0.28, "the_bulk's_density_of_states": 0.136, "work_function_eV": 4.69, "excess_energy_eV_per_atom": 0.785, "excess_energy_per_nominal_surface_J_m2": 1.89}, "PBEsol": {"lengths_scaled_by": 0.9981, "ballistic_conductance_along": {"[100]": {"in_quanta_of_2e2_over_h": 2.3, "per_area_of_the_cross_section_per_fOhm_m2": 0.301, "the_bulk's_per_fOhm_m2": 0.209, "over_the_bulk's": 1.44, "quanta_with_the_chemical_potential_shifted_by_eV": {"-0.2": 2.81, "-0.1": 3.56, "+0.1": 2.95, "+0.2": 2.45}, "conductivity_over_the_bulk's_if_all_states_had_one_lifetime": 0.795}}, "density_of_states_at_the_chemical_potential_per_eV_and_atom_of_the_conductor": 0.304, "the_bulk's_density_of_states": 0.149, "work_function_eV": 4.71, "excess_energy_eV_per_atom": 0.82, "excess_energy_per_nominal_surface_J_m2": 1.98}, "RPBE": {"lengths_scaled_by": 1.0133, "ballistic_conductance_along": {"[100]": {"in_quanta_of_2e2_over_h": 2.25, "per_area_of_the_cross_section_per_fOhm_m2": 0.285, "the_bulk's_per_fOhm_m2": 0.232, "over_the_bulk's": 1.23, "quanta_with_the_chemical_potential_shifted_by_eV": {"-0.2": 2.75, "-0.1": 3.4, "+0.1": 2.93, "+0.2": 2.63}, "conductivity_over_the_bulk's_if_all_states_had_one_lifetime": 0.784}}, "density_of_states_at_the_chemical_potential_per_eV_and_atom_of_the_conductor": 0.269, "the_bulk's_density_of_states": 0.185, "work_function_eV": 4.53, "excess_energy_eV_per_atom": 0.642, "excess_energy_per_nominal_surface_J_m2": 1.5}, "PBEsol+SOC": {"lengths_scaled_by": 0.9981, "ballistic_conductance_along": {"[100]": {"in_quanta_of_2e2_over_h": 2.15, "per_area_of_the_cross_section_per_fOhm_m2": 0.281, "the_bulk's_per_fOhm_m2": 0.198, "over_the_bulk's": 1.42, "quanta_with_the_chemical_potential_shifted_by_eV": {"-0.2": 2.52, "-0.1": 2.98, "+0.1": 2.56, "+0.2": 2.23}, "conductivity_over_the_bulk's_if_all_states_had_one_lifetime": 0.692}}, "density_of_states_at_the_chemical_potential_per_eV_and_atom_of_the_conductor": 0.377, "the_bulk's_density_of_states": 0.167}}, "agreement_on_the_conductance_per_area": {"[100]": {"range_across_methods_as_percent_of_their_mean": 7, "it_is": "above the bulk's in every method"}}, "inside_the_wire": {"about": "In r²SCAN. The shares of the conductance along [100] weigh each state by its projections on the atoms' spheres, which favour d orbitals.", "a_bond_joins_atoms_of_the_ideal_cut_within_A": 3.12, "percent_of_the_bulk's_bonds_lost": 31, "mean_change_in_a_bond's_length_percent": -1.7, "widest_distance_across_between_nuclei_A": 7.2, "percent_of_atoms_that_lost_a_bond": 80, "percent_of_the_conductance_on_those": 87}, "structure_in_r²SCAN": {"repeat_A": [[4.8774, 0.0, 0.0]], "currents'_directions": {"[100]": [1.0, 0.0, 0.0]}, "atoms_A": [["Pt", 0.801, 6.004, 7.698], ["Al", 3.181, 6.046, 8.523], ["Al", 1.73, 3.648, 7.702], ["Pt", 4.149, 3.773, 8.49], ["Pt", 1.559, 4.53, 10.182], ["Al", 4.103, 4.535, 5.928], ["Pt", 3.164, 6.921, 6.114], ["Al", 0.693, 6.998, 10.123], ["Al", 4.05, 4.589, 10.953], ["Pt", 1.655, 4.545, 5.338], ["Pt", 4.268, 8.322, 8.401], ["Al", 1.835, 8.435, 7.749], ["Al", 0.694, 6.926, 5.378], ["Pt", 3.159, 6.856, 10.798], ["Pt", 3.229, 2.208, 6.145], ["Al", 0.739, 2.098, 10.095], ["Al", 3.191, 1.254, 8.487], ["Pt", 0.787, 1.326, 7.718], ["Pt", 3.183, 2.258, 10.74], ["Al", 0.758, 2.226, 5.386]]}, "notes_on_the_results": {"doubts": ["In PBEsol and RPBE the conductance changes by over half within 0.1 eV of the chemical potential, so a small error in the levels would move it much."]}, "run_times": ["r²SCAN relaxation of a bulk crystal, in VASP, 2 runs (8 atoms): 48 to 188 s each on 16 vCPUs (AMD EPYC).", "r²SCAN bands of a bulk crystal, in VASP (8 atoms): 1,477 s on 32 vCPUs (AMD EPYC).", "PBEsol relaxation of a bulk crystal, in VASP, 2 runs (8 atoms): 23 to 57 s each on 16 vCPUs (AMD EPYC, Intel Xeon).", "PBEsol bands of a bulk crystal, in VASP (8 atoms): 867 s on 32 vCPUs (Intel Xeon).", "RPBE relaxation of a bulk crystal, in VASP, 2 runs (8 atoms): 16 to 48 s each on 16 vCPUs (Intel Xeon).", "RPBE bands of a bulk crystal, in VASP (8 atoms): 452 s on 32 vCPUs (AMD EPYC).", "PBEsol bands with spin–orbit coupling of a bulk crystal, in VASP (8 atoms): 1,218 s on 32 vCPUs (Intel Xeon).", "PBEsol relaxation of a wire, in VASP, 2 runs (20 atoms): 340 to 557 s each on 32 vCPUs (Intel Xeon).", "r²SCAN relaxation of a wire, in VASP (20 atoms): 448 s on 32 vCPUs (AMD EPYC).", "r²SCAN single point of a wire, in VASP, 4 runs (20 atoms): 213 to 1,045 s each on 32 vCPUs (AMD EPYC, Intel Xeon).", "r²SCAN bands of a wire, in VASP (20 atoms): 896 s on 32 vCPUs (AMD EPYC).", "r²SCAN single point of a bulk crystal, in VASP (8 atoms): 320 s on 16 vCPUs (AMD EPYC).", "PBEsol bands of a wire, in VASP (20 atoms): 498 s on 32 vCPUs (AMD EPYC).", "PBEsol single point of a bulk crystal, in VASP (8 atoms): 139 s on 16 vCPUs (Intel Xeon).", "RPBE bands of a wire, in VASP (20 atoms): 500 s on 32 vCPUs (AMD EPYC).", "RPBE single point of a bulk crystal, in VASP (8 atoms): 107 s on 16 vCPUs (Intel Xeon).", "PBEsol bands with spin–orbit coupling of a wire, in VASP (20 atoms): 1,905 s on 32 vCPUs (AMD EPYC)."]}